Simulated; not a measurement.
{"molecule": "Zn(EtCp)2", "what": "The cross section and rate for the ionisation of bis(ethylcyclopentadienyl)zinc by electrons, with its polarisability, in the gas", "formula": "C14H18Zn", "ligands": {"EtCp": "ethylcyclopentadienyl"}, "about": "Each species is calculated as one molecule in vacuum, in its lowest form found. Molecules are chosen to fill series, and some have never been made.", "series": ["The ions of M(EtCp)2, in the gas", "The ions of ZnX2, in the gas"], "method": {"structure": "The lowest form found of the neutral, a singlet, from starts that the learned potential OrbMol-v2 proposed. It was relaxed in ωB97X-D3(BJ), in PySCF.", "cross_section": "The binary-encounter-Bethe (BEB) model of Kim and Rudd (Phys. Rev. A 50, 3954), a formula with no fitted constant, on the binding and kinetic energies of Hartree–Fock orbitals from PySCF 2.15.1. Those are in def2-TZVP. The level with the largest share (98%) of the orbital that ωB97X-D3(BJ)'s ion lacks is moved to ωB97M-V's vertical ionisation energy, as is any that lies above that, and the others keep Hartree–Fock's energies, which are often too deep. The rates depend strongly on those levels, so they're rougher than the peak. It's the total over all the ions that a collision gives, but leaves out excitation followed by autoionisation. Orbitals of like energies are listed together. Atoms beyond Ne have that basis uncontracted, and SBKJC core potentials, after Huo and Kim (Chem. Phys. Lett. 319, 576). Ionisation from those cores is left out.", "on_G₀W₀'s_levels": "The same sum, on ωB97X-D3(BJ)'s orbitals in that basis, with their binding energies from PySCF's G₀W₀ (density-fitted, by analytic continuation), and with no level moved. Each estimates a band of the photoelectron spectrum, without spin–orbit coupling, though beyond about 20 eV a real band often breaks up into satellites. Levels that DFT puts deeper than 40 eV only keep DFT's energies, and are marked so. A level's make-up is Löwdin's, in the free atoms' orbitals.", "dipole_and_polarisability": "ωB97M-V without its VV10 term, in PySCF, with all electrons in x2c-TZVPPall and diffuse functions. The polarisability is the electronic part alone, from the dipole in small static fields."}, "checks_against_measurements": ["On 13 measured peak cross sections of main-group molecules (etchants, CO2 and halides of Si, Ga, Ge and Sn), BEB on Hartree–Fock's levels is off by a mean of 1.54 Å² (20.6%), and it misses the limits that were set beforehand (20% in values, 50% in their differences, and 85% of those with the right sign). Its mean signed error is -9.8%, and its largest is 3.71 Å². Its differences between related molecules are 38% off, and 10 of the 11 that are clearly not zero have the right sign. On those 13, BEB on G₀W₀'s levels is off by 22.7%, and misses the limits too. On 7 more (alcohols, oxides of nitrogen and C2H2), which are too few to judge, the two are off by 12.5% and 20.6%, or 16.1% and 19.5% with a rough value for SiMe4.", "The rates, and the cross sections away from the peak, aren't checked.", "On 240 measured photoelectron bands up to 20 eV, of 50 small closed-shell molecules with no metal (matched in order), G₀W₀ is off by a mean of 0.24 eV (1.6%) and at most 1.0 eV, which passes the limit of 3% that was set beforehand. On 58 measured first bands of closed shells, many with heavy atoms, G₀W₀ is off by a mean of 0.15 eV (1.3%) and at most 0.5 eV, which passes the limit of 3% that was set beforehand. Radicals' aren't checked.", "On 16 measured polarisabilities (of hydrides, halides, three metallocenes and OsO4), ωB97M-V is off by a mean of 0.31 Å³ (3.6%), which passes the limit of 6% that was set beforehand, as do its trends. It had no case like this one, so this counts as unchecked."], "vertical_ionisation_energy_eV": {"ωB97M-V": 7.38, "PBE0-D3(BJ)": 7.21, "r²SCAN-D4": 7.07, "B2GP-PLYP-D3(BJ)": 7.4}, "Hartree–Fock_orbitals_[binding_eV,kinetic_eV,electrons]": [[7.5, 32.4, 2, "moved to the ionisation energy"], [8.4, 34.7, 2], [8.8, 31.3, 4], [12.5, 31.8, 2], [13.0, 34.6, 6], [13.3, 35.6, 2], [13.7, 32.7, 4], [14.1, 33.2, 4], [14.4, 35.5, 2], [14.8, 33.6, 6], [15.2, 31.0, 2], [15.8, 29.9, 4], [16.6, 25.1, 4], [17.9, 29.3, 2], [18.4, 38.6, 2], [18.9, 42.0, 2], [19.5, 53.9, 2], [19.6, 39.7, 2], [20.2, 53.9, 2], [21.6, 277.5, 10], [22.8, 39.9, 2], [23.1, 47.8, 2], [25.4, 42.9, 4], [26.1, 45.4, 4], [28.4, 36.5, 4], [31.0, 38.0, 2], [32.2, 37.8, 2], [106.1, 151.1, 6], [158.3, 79.1, 2], [305.4, 435.9, 28]], "BEB_cross_section_Å²": {"8 eV": 0.166, "10 eV": 1.46, "12 eV": 3.05, "15 eV": 6.01, "20 eV": 13.0, "30 eV": 23.6, "50 eV": 32.6, "70 eV": 34.6, "100 eV": 33.8, "200 eV": 27.1, "500 eV": 16.1, "1000 eV": 9.9}, "its_peak": {"eV": 75, "Å²": 34.7}, "BEB_rate_coefficient_for_Maxwellian_electrons_m³_per_s": {"kT = 2 eV": {"value": 1.7e-15, "with_the_methods'_highest_and_lowest_ionisation_energies": [1.7e-15, 1.8e-15]}, "kT = 3 eV": {"value": 9.9e-15, "with_the_methods'_highest_and_lowest_ionisation_energies": [9.8e-15, 1e-14]}, "kT = 5 eV": {"value": 5.2e-14, "with_the_methods'_highest_and_lowest_ionisation_energies": [5.2e-14, 5.4e-14]}, "kT = 10 eV": {"value": 2.5e-13, "with_the_methods'_highest_and_lowest_ionisation_energies": [2.5e-13, 2.5e-13]}}, "on_G₀W₀'s_levels": {"G₀W₀_levels_[binding_eV,kinetic_eV,electrons,make-up]": [[7.5, 36.4, 2, "96% C 2p"], [8.3, 40.4, 2, "90% C 2p"], [8.6, 35.5, 4, "92% C 2p"], [11.6, 35.1, 2, "68% C 2p, 29% H 1s"], [11.9, 35.5, 6, "73% C 2p, 24% H 1s"], [12.2, 37.5, 2, "73% C 2p, 24% H 1s"], [12.7, 35.0, 6, "72% C 2p, 25% H 1s"], [13.1, 36.1, 4, "75% C 2p, 21% H 1s"], [13.5, 40.7, 4, "72% C 2p, 22% H 1s"], [13.6, 36.4, 2, "73% C 2p, 23% H 1s"], [13.9, 34.3, 2, "75% C 2p"], [14.3, 32.2, 2, "71% C 2p, 22% H 1s"], [14.5, 37.1, 2, "70% C 2p"], [15.2, 29.6, 2, "63% C 2p, 29% H 1s"], [15.3, 41.7, 2, "66% C 2p, 20% H 1s"], [16.0, 164.6, 2, "49% Zn 3d, 35% C 2p"], [16.1, 71.2, 2, "57% C 2p"], [16.3, 230.5, 6, "72% Zn 3d"], [16.4, 286.7, 2, "93% Zn 3d"], [17.0, 140.9, 2, "42% Zn 3d, 35% C 2p"], [17.1, 96.4, 2, "42% C 2p, 25% Zn 3d"], [17.5, 51.3, 2, "49% C 2p, 21% H 1s"], [17.8, 65.9, 2, "45% C 2p, 22% H 1s"], [18.0, 46.2, 2, "49% C 2p, 23% C 2s"], [20.2, 38.1, 4, "38% C 2s, 31% C 2p"], [21.7, 41.8, 4, "53% C 2s, 30% C 2p"], [22.3, 43.1, 4, "54% C 2s, 29% C 2p"], [24.5, 37.0, 4, "60% C 2s, 20% H 1s"], [26.0, 38.5, 2, "69% C 2s, 21% C 2p"], [27.0, 38.2, 2, "65% C 2s, 25% C 2p"], [90.5, 150.4, 6, "100% Zn 3p", "DFT's"], [137.7, 78.7, 2, "99% Zn 3s", "DFT's"], [279.5, 435.5, 28, "99% C 1s", "DFT's"]], "BEB_cross_section_Å²": {"8 eV": 0.109, "10 eV": 1.41, "12 eV": 2.96, "15 eV": 7.14, "20 eV": 15.2, "30 eV": 26.9, "50 eV": 36.4, "70 eV": 38.4, "100 eV": 37.5, "200 eV": 30.1, "500 eV": 18.1, "1000 eV": 11.1}, "its_peak": {"eV": 74, "Å²": 38.5}, "BEB_rate_coefficient_for_Maxwellian_electrons_m³_per_s": {"kT = 2 eV": 1.7e-15, "kT = 3 eV": 1.1e-14, "kT = 5 eV": 6e-14, "kT = 10 eV": 2.8e-13}, "agreement": "Its first level, at 7.53 eV, is 2% above ωB97M-V's vertical ionisation energy. Its peak is 11% above that on Hartree–Fock's levels, and its rate at kT = 3 eV is 10% above theirs."}, "in_ωB97M-V": {"dipole_moment_D": 1.44, "mean_polarisability_Å³": 26.8}, "atoms_in_ωB97X-D3(BJ)_Å": "Zn 0.000 0.000 0.000; C 1.365 -0.224 1.434; C 2.351 0.808 1.059; C 2.293 2.254 1.478; C 0.963 2.953 1.181; C 3.338 0.197 0.319; C 3.076 -1.221 0.241; C 1.925 -1.498 0.939; H 0.849 -0.175 2.402; H 3.115 2.796 0.983; H 2.494 2.319 2.563; H 0.979 4.003 1.513; H 0.124 2.456 1.697; H 0.745 2.943 0.101; H 4.187 0.709 -0.142; H 3.687 -1.947 -0.300; H 1.473 -2.480 1.093; C -1.376 -1.188 -1.367; C -0.558 -0.311 -2.140; C 0.433 -0.719 -3.201; C 1.730 0.091 -3.176; C -0.886 1.028 -1.746; C -1.902 0.965 -0.741; C -2.202 -0.405 -0.507; H -1.362 -2.277 -1.428; H 0.660 -1.790 -3.072; H -0.047 -0.624 -4.191; H 2.233 -0.004 -2.200; H 1.538 1.162 -3.352; H 2.426 -0.253 -3.956; H -0.458 1.939 -2.163; H -2.365 1.820 -0.248; H -2.932 -0.788 0.205", "run_times": ["ωB97X-D3(BJ) relaxations of a neutral species, with its vibrations, and its single points in four functionals and with spin–orbit coupling, and its ions at that structure, its Hartree–Fock orbitals and its dipole in small fields, in PySCF (33 atoms): 2,738 s on 16 vCPUs (AMD EPYC).", "ωB97X-D3(BJ) single points of a neutral and its cation, with the neutral's Hartree–Fock orbitals and G0W0 levels, in PySCF (33 atoms): 967 s on 32 vCPUs (Intel Xeon)."]}